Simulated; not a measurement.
{"formula": "Na2Co2MnO6", "space_group": "C2/m", "property": "electric field gradients and quadrupole couplings", "method": {"name": "r²SCAN+U (U = 2.3 eV on Co and 1.7 eV on Mn)", "program": "dft", "known_error": "In our tests on 74 crystals, none a known magnet or with a U, 83 quadrupole couplings lay typically 10% from the measured ones, but small ones can be far off, and in four salts with nearly degenerate d orbitals Fe's Mössbauer splittings were mostly 1.6 to 3 times too large."}, "notes": ["The gradients are for atoms at rest. Vzz is the tensor's principal value of largest size. A coupling is the size of eQVzz/h, for the isotope's tabulated quadrupole moment Q (Stone, IAEA, INDC(NDS)-0833, 2021). A site's number counts its element's sites in the structure's order.", "The gradients are those of the magnetic state, whose order, uneven filling of the orbitals or slight distortion can give a site a gradient or an asymmetry that the structure's symmetry forbids. Where it makes a site's atoms differ, the largest is given. An NQR line leaves out the hyperfine field of that order, which would split it.", "The remaining notes are on the crystal's structure and ground state.", "In our tests on oxides, the gap in r²SCAN with a U missed measured ones by 0.5 eV on average, and was about as often too wide as too narrow.", "r²SCAN+U can choose the wrong magnetic order, or give one to a crystal that really has none."], "caution": "The crystal's structure or ground state is in some doubt; see the notes after the results.", "structure": {"cell": {"a": 4.909, "b": 8.512, "c": 5.642, "beta": 107.43}, "sites": [["Na", "4g", 0, 0.1692, 0], ["Co", "4h", 0, 0.3341, 0.5], ["Mn", "2c", 0, 0, 0.5], ["O", "4i", 0.2651, 0, 0.314], ["O", "8j", 0.2278, 0.1671, 0.6849]], "relaxed_in": "r²SCAN+U (U = 2.3 eV on Co and 1.7 eV on Mn)", "starting_structure": "a guess, made by putting other elements into another crystal's structure, and relaxing or resizing it with learned potentials"}, "values": {"sites": {"Na": {"Vzz_1e21_V_per_m2": -1.41, "asymmetry": 0.2, "Vzz_axis": "at 42° to its shortest bond (to O)", "isotope": "23Na", "quadrupole_coupling_size_MHz": 3.53, "highest_NQR_line_MHz": 1.78}, "Co": {"Vzz_1e21_V_per_m2": -1.31, "asymmetry": 0.8, "isotope": "59Co", "quadrupole_coupling_size_MHz": 13.3, "highest_NQR_line_MHz": 2.65}, "Mn": {"Vzz_1e21_V_per_m2": 2.13, "asymmetry": 0.68, "isotope": "55Mn", "quadrupole_coupling_size_MHz": 17.0, "highest_NQR_line_MHz": 4.74}, "O1": {"Vzz_1e21_V_per_m2": -2.68, "asymmetry": 0.17, "isotope": "17O", "quadrupole_coupling_size_MHz": 1.66, "highest_NQR_line_MHz": 0.494}, "O2": {"Vzz_1e21_V_per_m2": -2.93, "asymmetry": 0.11, "isotope": "17O", "quadrupole_coupling_size_MHz": 1.81, "highest_NQR_line_MHz": 0.543}}}, "ground_state": {"method": "r²SCAN+U", "program": "dft", "energy_above_hull_meV_per_atom": 0, "magnetic_order": "ferromagnetic", "kind_of_order_is_decided_in_this_method": false}, "notes_on_the_results": {"notes": ["The remaining notes are on the crystal's structure and ground state.", "The magnetic order is undecided, since the lowest states are too close to rank with confidence.", "The gap depends on the order: in r²SCAN+U and on the same k-points, another state, with opposed spins and no net moment, has a gap that is 0.25 eV wider."]}, "run_times": {"this_property": ["r²SCAN+U single point with electric field gradients (11 atoms, 384 k-points, spin-polarised): 23 s on 16 vCPUs (Intel Xeon)."]}}